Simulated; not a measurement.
{"formula": "Rh2AuZn3", "space_group": "Cmmm", "property": "optical response and colour of a metal", "method": {"name": "r²SCAN", "program": "dft", "known_error": "In our tests on 21 metals, its reflectance near 633 nm missed the measured one by 4 percentage points in the median, but by 19 to 28 in copper, TiN and AuAl₂, and in an earlier test by 38 in VN."}, "notes": ["The spectrum is that of independent particles, without local fields or spin–orbit coupling. The free electrons' damping isn't calculated, but taken as 0.1 eV. The transitions between bands are smeared by 0.1 eV, and their lifetimes, which would smooth peaks and dips, are left out.", "A reflectance is a flat surface's at normal incidence, and the colour is that of its mirror reflection in daylight. They and ε are means over polarisations. The film is free-standing and has that mean ε, and the sunlight is AM1.5G. The sphere is far smaller than the wavelength, and a value for a range is a mean over photon energy.", "The lowest plasmon is taken as the first energy at which ε₁ rises through zero with an ε₂ under 2, or under 5 if that zero is sharp. The strongest peak of energy loss can lie far higher. Over 8 eV ε₁ often grazes zero, so the plasmon can be many eV wide, and another zero could have counted. Its energy hasn't been tested against measurement."], "caution": "The crystal's structure or ground state is in some doubt; see the notes after the results.", "values": {"unscreened_plasma_energy_of_free_electrons_eV": 4.7, "least_unscreened_plasma_energy_over_polarisations_eV": 4.35, "polarisation_of_plasmon_and_onset": "along a", "lowest_plasmon_eV": 18.29, "interband_onset_eV": null, "reflectance_percent": {"450 nm": 52, "550 nm": 55, "633 nm": 56, "650 nm": 56}, "permittivity_at_633_nm": {"ε1": -2.3, "ε2": 20}, "interband_ε2": {"0.5 eV": 37, "0.75 eV": 34, "1 eV": 32, "1.25 eV": 30, "1.5 eV": 26, "2 eV": 19, "3 eV": 11, "5 eV": 7.4}, "plasmonic_quality_−ε1/ε2_at_633_nm": 0.11, "colour_CIELAB": {"L*": 79, "a*": 0, "b*": 3, "C*": 3}, "sunlight_absorbed_by_an_opaque_piece_percent": 41, "daylight_through_a_10_nm_film_percent": 25, "width_of_hyperbolic_range_eV": 0.0, "absorption_of_a_small_sphere_in_water_um2_per_um3": {"400 to 700 nm": 18, "700 to 1350 nm": 5.2}, "mean_interband_ε2_from_800_to_2500_nm": 32}, "structure": {"cell": {"a": 4.2, "b": 12.633, "c": 3.153}, "sites": [["Rh", "4i", 0, 0.3384, 0], ["Au", "2a", 0, 0, 0], ["Zn", "2c", 0.5, 0, 0.5], ["Zn", "4j", 0, 0.1761, 0.5]], "relaxed_in": "r²SCAN", "starting_structure": "a guess, made by putting other elements into another crystal's structure, and relaxing or resizing it with learned potentials"}, "ground_state": {"method": "r²SCAN", "program": "dft", "energy_above_hull_meV_per_atom": 0, "magnetic_order": "none"}, "notes_on_the_results": {"notes": ["The free electrons' plasma energy is 4.70 eV (5.0 along a, 4.7 along b and 4.4 along c). The plasmon is given for light polarised along a, where the crystal conducts best. That polarisation's ε₁ first rises through zero at 3.32 eV, but with an ε₂ of 8.1 that is too damped to count as a plasmon. The lowest zero that is sharp, or has little loss, is the plasmon at 18.29 eV.", "Up to 8 eV, the mean ε₂ of the transitions between bands has a local peak of 41 at 0.6 eV. For light polarised along a, the ε₂ of the transitions between bands is already over 1 at 0.3 eV, the lowest energy that is looked at, so no onset is given. A clear window, in which it stays under 1 just above the plasmon, is looked for only where the plasmon lies under 5 eV.", "At 633 nm, by axis, ε is −3.5 + 19i along a, −3.8 + 20i along b and 0.47 + 21i along c. Depending on the polarisation, it reflects 57% along a, 57% along b and 54% along c, a contrast of 4 points by the unrounded values.", "The absorption of a small sphere of it in water has no strong, clear peak between 0.5 and 5 eV, but rises to 58 μm² per μm³ by 5 eV. The sphere's plasmon needs ε₁ near −3.5 and a small ε₂.", "From 4.83 eV to 6.26 eV, ε₁ is negative for one polarisation and positive for another, and that is the widest of several such stretches. But to count as hyperbolic it has to be larger in size than ε₂ in both, and no such range is 0.05 eV wide. Within that stretch it comes nearest at 5.04 eV, where ε is −0.62 + 8.1i along a, −1.0 + 7.8i along b and 1.1 + 6.0i along c.", "The remaining notes are on the crystal's structure and ground state.", "Learned potentials relaxed some other structures of this formula and put them higher, and DFT didn't calculate them, so one may still be lower."]}, "run_times": {"this_property": ["r²SCAN single point with independent-particle optics (6 atoms, 704 k-points, 352-point k-mesh for the optics, 83 bands, k·p interpolation between the k-points): 73 s on 4 vCPUs (AMD EPYC)."]}}